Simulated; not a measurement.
{"material": "amorphous SiO₂/largely crystalline HfO₂ with an oxide layer of 50% Ba and 50% Nd", "family": "dipole layers between amorphous silica and largely crystalline hafnia", "design": {"dopant": "Ba", "codopant": "Nd", "share": 50}, "added_cations_1e14_per_cm2": {"Ba": 3.63, "Nd": 3.63}, "method": "Learned potentials made this structure. NEP89 quenched the two films, and PET-MAD relaxed them, and then, with every mass set to 25 u, melted the middle of the stack at 5000 K, held it at 3200 K for 4.5 ps, cooled it to 1400 K in 9 ps and then to 100 K, and relaxed it. r²SCAN in our DFT code at 500 eV (PAW, Γ point, dipole correction) then relaxed it for up to 12 steps, towards 0.12 eV/Å. Atoms tagged 0 stayed where the potentials put them, and those tagged 2 moved as one body. The undoped stacks' and crystalline oxides' values were calculated beforehand in our DFT code, with the same PAW files. A threshold shift is the vacuum step of a blank, which is the same stack with a layer of HfO₂, less this stack's. The learned potential is poor for open 4f shells, so it melted La in place of Nd, and only the DFT relaxation tells the two apart. There Nd is trivalent, with its 4f electrons held in the core, so their levels are left out of the gap.", "check_against_measurements": "This method missed its check: for six elements, differences between mean shifts were 0.32 V off, where 0.25 was allowed and predicting no change gives 0.44. That supports a large change's direction, and not its size. The other quantities are unchecked. No measured shift was compared for Ba. No measured shift was compared for Nd.", "limits": "There is no silicon channel, gate metal or fixed charge, and the layer was put at the interface by hand. The potentials have no explicit long-range electrostatics. PET-MAD's energies favour large dipoles more than r²SCAN's do, so it probably exaggerates differences between layers. The slab's free faces can set its gap. The melt's height is fixed by an assumed volume for each oxide, which the added thickness mostly repeats.", "note": "This is one small glass. Its step scatters from glass to glass by 0.6 to 1.2 V, depending on the layer, so only the mean of many is a prediction. A state's shares are as our DFT code divides it among the atoms, and another division would give other shares.", "caution": "Some of these results are doubtful; see the notes after them.", "zero_of_the_shifts": "The blank only adds HfO₂ to HfO₂, which should shift nothing, yet its vacuum step lies 0.26 ± 0.05 V from that of the stack with no layer, for an unknown cause. So the zero of these shifts is unsure by about that much, and those from the blank were mostly more negative than the measured ones.", "threshold_shift_of_all_cells_V": {"mean": -1.04, "standard_error": 0.076, "cells": 128, "mean_from_the_stack_with_no_layer": -0.775}, "r2SCAN": {"vacuum_step_hafnia_less_silica_eV": -0.186, "slab_gap_eV": 3.744, "highest_filled_state_shares": {"O": 0.95, "Si": 0.0, "Hf": 0.03, "Nd": 0.01, "Ba": 0.01}, "lowest_empty_state_shares": {"O": 0.66, "Si": 0.23, "Hf": 0.01, "Nd": 0.05, "Ba": 0.05}, "threshold_shift_V": -1.489, "largest_force_left_eV_per_angstrom": 0.63, "dopants": {"Ba": {"effective_coordination_number": 4.85, "oxygen_bond_angstrom": 2.671, "share_of_its_oxygens_on_Si": 0.5, "share_of_its_oxygens_on_Hf": 0.5}, "Nd": {"effective_coordination_number": 5.99, "oxygen_bond_angstrom": 2.425, "share_of_its_oxygens_on_Si": 0.38, "share_of_its_oxygens_on_Hf": 0.71}}, "Si_O_Si_bridges": 43, "oxygens_on_one_Si": 10, "O_O_bonds": 0}, "structure_from_the_learned_potentials": {"cell_angstrom": [10.5, 10.5, 30.0], "elements": "O O O Si O O O Si Si Si O O O O Si O O O O O O O O O O Si Si O O O Si Si O Si O O Si O O O Si Si Si O Si O O Si O O O O O O O O Si O Si O O Si Si O Si O Si Si O Si O O O Hf O O Hf O O Hf O O O Hf O O Hf Hf Hf O O Hf Hf O O O Hf Hf O O O O O O O Hf O Hf Hf Hf O O O O O O O Hf O O Hf O O Hf O Hf O O O Hf Hf O Hf O O O O O O O O Hf Hf O Nd O O Nd O Ba O Ba O Nd Ba Nd O O O O O Ba", "tags": "100111011010110110000010100110101110001000001010011100100010110000110111221221111112122221112211212222122111121212221111221121111111212112222121111111111111111111", "positions_angstrom": [[6.832, 7.204, 15.014], [8.244, 7.063, 5.282], [1.873, 1.411, 7.101], [1.91, 3.642, 11.474], [1.572, 4.999, 12.289], [2.546, 6.413, 10.217], [1.326, 9.439, 7.37], [6.533, 6.583, 10.72], [9.901, 2.767, 9.685], [7.905, 9.722, 8.577], [7.764, 0.024, 12.072], [9.821, 8.393, 6.56], [7.319, 7.897, 11.371], [2.739, 7.642, 12.277], [4.308, 3.884, 6.49], [9.783, 1.595, 12.654], [5.68, 3.326, 10.303], [9.495, 9.501, 8.907], [7.973, 9.884, 5.366], [5.726, 4.216, 5.767], [7.394, 2.097, 5.634], [3.8, 10.243, 7.595], [7.45, 2.802, 12.233], [7.485, 3.846, 7.683], [7.317, 5.987, 9.393], [7.238, 3.66, 6.07], [0.405, 1.994, 6.85], [0.742, 3.092, 10.488], [6.581, 5.332, 11.798], [1.698, 5.361, 7.837], [5.66, 8.04, 15.738], [2.68, 9.256, 8.218], [3.209, 3.85, 10.556], [3.426, 7.72, 10.777], [8.872, 1.693, 10.321], [7.784, 0.582, 7.696], [1.443, 4.853, 6.306], [3.001, 4.612, 5.796], [5.052, 3.523, 12.985], [8.394, 4.509, 5.292], [8.338, 4.94, 8.541], [3.43, 1.327, 7.49], [1.965, 6.646, 8.776], [0.536, 7.417, 8.833], [6.674, 9.454, 11.336], [4.382, 4.26, 8.094], [9.219, 4.232, 9.658], [0.031, 8.687, 7.963], [7.431, 8.528, 7.538], [2.816, 9.132, 9.977], [5.214, 9.612, 11.847], [4.819, 6.876, 16.635], [0.649, 3.451, 6.213], [0.347, 5.81, 5.503], [6.888, 9.847, 9.772], [4.195, 2.248, 6.403], [9.213, 5.822, 5.818], [9.158, 5.789, 7.445], [6.116, 3.734, 11.836], [9.852, 1.128, 5.97], [6.43, 9.087, 16.806], [0.771, 1.691, 13.414], [8.248, 0.815, 6.142], [3.086, 7.684, 8.157], [8.273, 8.459, 6.123], [10.147, 2.132, 8.246], [1.878, 6.434, 13.126], [4.286, 3.36, 9.463], [3.798, 1.894, 8.963], [8.387, 1.527, 11.858], [2.72, 6.085, 14.433], [4.976, 7.144, 10.542], [9.246, 0.997, 22.442], [5.322, 9.834, 23.143], [6.768, 7.405, 18.685], [4.048, 2.691, 24.341], [5.521, 6.154, 22.831], [2.258, 2.557, 20.934], [8.623, 5.521, 19.751], [3.841, 3.725, 20.265], [0.363, 9.334, 16.795], [1.644, 6.537, 20.993], [4.52, 8.84, 14.943], [2.942, 7.717, 24.087], [8.182, 2.512, 16.378], [1.154, 4.367, 22.648], [5.415, 2.621, 22.8], [7.876, 0.954, 23.979], [0.484, 6.363, 22.63], [1.857, 8.165, 18.695], [9.5, 9.928, 20.5], [7.319, 0.659, 16.546], [2.702, 4.37, 23.95], [3.502, 9.672, 24.536], [8.942, 3.778, 22.122], [7.243, 6.819, 21.818], [0.083, 2.565, 22.908], [2.741, 0.836, 20.078], [6.121, 8.102, 23.632], [6.97, 5.942, 24.328], [3.908, 4.274, 22.305], [6.436, 4.34, 22.424], [5.564, 2.769, 20.738], [8.836, 9.475, 23.941], [1.247, 8.312, 23.178], [8.529, 3.969, 17.674], [0.439, 2.688, 14.619], [5.525, 9.251, 18.898], [7.231, 4.232, 20.472], [8.097, 7.576, 23.502], [9.552, 7.788, 21.938], [9.244, 2.624, 24.46], [5.412, 5.441, 20.52], [1.571, 2.7, 24.513], [1.672, 6.126, 24.392], [1.226, 0.708, 22.972], [4.159, 9.842, 20.448], [8.181, 7.547, 20.096], [8.186, 2.677, 19.601], [3.446, 4.978, 18.772], [10.333, 9.804, 22.379], [3.975, 7.744, 22.429], [1.477, 9.668, 20.797], [4.075, 1.6, 16.948], [6.259, 0.011, 24.718], [5.204, 5.966, 18.505], [9.017, 5.519, 16.504], [3.779, 2.134, 18.9], [6.574, 4.452, 18.382], [2.822, 8.116, 20.513], [7.964, 0.683, 19.826], [9.575, 7.816, 18.682], [8.008, 4.268, 23.826], [10.392, 3.37, 17.838], [6.539, 0.893, 22.414], [8.544, 10.17, 15.4], [3.965, 3.47, 16.212], [6.769, 2.707, 24.309], [9.4, 6.0, 23.838], [3.925, 0.895, 22.465], [4.127, 5.982, 24.35], [0.279, 9.473, 18.888], [2.801, 1.09, 24.111], [4.025, 10.093, 17.789], [4.643, 4.96, 14.9], [5.601, 1.187, 15.708], [1.996, 2.402, 12.527], [2.634, 8.916, 16.422], [0.39, 6.98, 13.45], [0.881, 5.592, 18.627], [1.229, 0.175, 13.6], [9.409, 4.712, 14.15], [2.573, 0.837, 15.956], [8.721, 8.046, 16.417], [4.118, 0.618, 13.524], [0.22, 1.408, 16.618], [6.433, 0.643, 18.496], [8.96, 0.233, 18.144], [4.329, 7.612, 19.327], [1.346, 0.699, 18.659], [6.992, 9.365, 20.381], [10.318, 9.106, 12.278]]}, "structure_after_r2SCAN": {"cell_angstrom": [10.5, 10.5, 30.0], "elements": "O O O Si O O O Si Si Si O O O O Si O O O O O O O O O O Si Si O O O Si Si O Si O O Si O O O Si Si Si O Si O O Si O O O O O O O O Si O Si O O Si Si O Si O Si Si O Si O O O Hf O O Hf O O Hf O O O Hf O O Hf Hf Hf O O Hf Hf O O O Hf Hf O O O O O O O Hf O Hf Hf Hf O O O O O O O Hf O O Hf O O Hf O Hf O O O Hf Hf O Hf O O O O O O O O Hf Hf O Nd O O Nd O Ba O Ba O Nd Ba Nd O O O O O Ba", "tags": "100111011010110110000010100110101110001000001010011100100010110000110111221221111112122221112211212222122111121212221111221121111111212112222121111111111111111111", "positions_angstrom": [[8.206, 7.0, 14.83], [8.244, 7.063, 5.282], [1.873, 1.411, 7.101], [2.02, 3.664, 11.477], [1.846, 4.948, 12.446], [2.527, 6.423, 10.231], [1.326, 9.439, 7.37], [6.54, 6.599, 10.7], [9.991, 2.794, 9.699], [7.905, 9.722, 8.577], [7.84, 0.037, 12.091], [9.821, 8.393, 6.56], [7.306, 7.904, 11.383], [2.995, 7.541, 12.344], [4.308, 3.884, 6.49], [9.806, 1.67, 12.876], [5.768, 3.273, 10.24], [9.495, 9.501, 8.907], [7.973, 9.884, 5.366], [5.726, 4.216, 5.767], [7.394, 2.097, 5.634], [3.8, 10.243, 7.595], [7.566, 2.816, 12.143], [7.485, 3.846, 7.683], [7.34, 6.003, 9.379], [7.238, 3.66, 6.07], [0.405, 1.994, 6.85], [0.829, 3.295, 10.433], [6.586, 5.316, 11.745], [1.698, 5.361, 7.837], [6.852, 7.392, 15.616], [2.68, 9.256, 8.218], [3.335, 3.863, 10.579], [3.462, 7.702, 10.782], [9.135, 1.64, 10.426], [7.784, 0.582, 7.696], [1.443, 4.853, 6.306], [3.001, 4.612, 5.796], [5.178, 3.426, 12.924], [8.394, 4.509, 5.292], [8.338, 4.94, 8.541], [3.43, 1.327, 7.49], [1.965, 6.646, 8.776], [0.536, 7.417, 8.833], [6.722, 9.484, 11.356], [4.382, 4.26, 8.094], [9.183, 4.19, 9.653], [0.031, 8.687, 7.963], [7.431, 8.528, 7.538], [2.878, 9.12, 9.979], [5.269, 9.694, 11.862], [6.3, 5.956, 16.356], [0.649, 3.451, 6.213], [0.347, 5.81, 5.503], [6.915, 9.87, 9.789], [4.195, 2.248, 6.403], [9.213, 5.822, 5.818], [9.158, 5.789, 7.445], [6.226, 3.706, 11.758], [9.852, 1.128, 5.97], [7.399, 8.492, 16.769], [0.885, 1.669, 13.451], [8.248, 0.815, 6.142], [3.086, 7.684, 8.157], [8.273, 8.459, 6.123], [10.147, 2.132, 8.246], [2.186, 6.397, 13.281], [4.347, 3.344, 9.451], [3.798, 1.894, 8.963], [8.526, 1.518, 11.91], [3.119, 6.042, 14.559], [5.0, 7.14, 10.468], [10.393, 0.395, 22.399], [6.469, 9.232, 23.099], [7.982, 6.825, 18.61], [5.196, 2.089, 24.297], [6.668, 5.552, 22.787], [3.498, 1.924, 20.758], [9.79, 4.866, 19.693], [5.006, 3.161, 20.17], [1.381, 8.665, 16.721], [2.807, 5.946, 20.922], [5.527, 7.953, 14.919], [4.089, 7.115, 24.043], [9.134, 1.946, 16.509], [2.301, 3.765, 22.604], [6.562, 2.019, 22.757], [9.023, 0.352, 23.935], [1.631, 5.761, 22.587], [3.005, 7.568, 18.584], [10.748, 9.404, 20.473], [8.17, 0.204, 16.603], [3.849, 3.768, 23.906], [4.65, 9.07, 24.492], [10.098, 3.182, 22.079], [8.416, 6.165, 21.79], [1.23, 1.963, 22.864], [4.0, 0.207, 19.84], [7.268, 7.501, 23.588], [8.117, 5.34, 24.284], [5.055, 3.672, 22.261], [7.583, 3.738, 22.38], [6.704, 2.18, 20.686], [9.983, 8.873, 23.897], [2.394, 7.71, 23.134], [9.691, 3.401, 17.729], [0.871, 2.597, 14.741], [6.688, 8.678, 18.888], [8.372, 3.6, 20.461], [9.244, 6.974, 23.458], [10.696, 7.203, 21.881], [10.392, 2.022, 24.416], [6.545, 4.902, 20.466], [2.718, 2.098, 24.469], [2.819, 5.524, 24.348], [2.373, 0.106, 22.928], [5.382, 9.184, 20.43], [9.336, 6.874, 20.096], [9.352, 2.046, 19.63], [4.648, 4.429, 18.614], [11.48, 9.202, 22.335], [5.122, 7.142, 22.385], [2.723, 9.068, 20.666], [4.844, 1.093, 16.812], [7.406, -0.591, 24.674], [6.438, 5.37, 18.424], [10.018, 5.08, 16.651], [4.981, 1.664, 18.728], [7.716, 3.809, 18.432], [4.002, 7.493, 20.388], [9.161, 0.063, 19.846], [10.791, 7.222, 18.79], [9.155, 3.666, 23.782], [11.504, 2.741, 17.788], [7.686, 0.291, 22.37], [9.504, 9.777, 15.485], [4.294, 2.809, 15.91], [7.916, 2.105, 24.265], [10.547, 5.398, 23.794], [5.072, 0.293, 22.421], [5.274, 5.38, 24.306], [1.456, 8.93, 18.844], [3.948, 0.488, 24.067], [5.033, 9.68, 17.876], [4.876, 4.617, 14.908], [6.475, 0.801, 15.773], [2.025, 2.312, 12.391], [3.734, 8.371, 16.413], [0.714, 6.878, 13.709], [2.036, 4.994, 18.509], [1.371, 0.181, 13.688], [9.749, 4.669, 14.223], [3.45, 0.078, 15.783], [9.794, 7.55, 16.683], [4.057, 0.744, 13.39], [1.085, 0.754, 16.46], [7.585, 0.038, 18.563], [10.108, -0.424, 18.136], [5.456, 7.052, 19.038], [2.516, 0.138, 18.495], [8.199, 8.713, 20.353], [9.929, 8.937, 13.192]]}, "notes_on_the_results": {"known_limit": "Where our DFT code holds a lanthanide's 4f shell in the core, it uses pslibrary's PAW files with an added f projector. That projector was set by agreement with VASP, so a repeat in VASP isn't wholly independent. "}, "run_times": ["melt and quench of 2 cells with the learned potential PET-MAD, 64 runs (162 atoms): 2,136 to 4,537 s each on 4 vCPUs (AMD EPYC, Intel Xeon).", "r²SCAN relaxation in our DFT code, 128 runs (162 atoms): 134 to 1,223 s each on 16 vCPUs (AMD EPYC, Intel Xeon).", "HSE06 single point in our DFT code, 4 runs (162 atoms): 414 to 756 s each on 16 vCPUs (AMD EPYC, Intel Xeon)."]}